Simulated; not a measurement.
{"formula": "BaIn3Sn2", "space_group": "C2/m", "property": "Bader charges", "method": {"name": "r²SCAN, with Bader's analysis of the density", "program": "our DFT code", "known_error": "In our tests on over 100 crystals, our DFT code's and VASP's mean charges of an element differed by 0.01 e in the median, and by about 0.3 e at most, in perchlorates, where our DFT code's match a calculation with all the electrons."}, "notes": ["Sites are numbered by element in the order of the structure's list, and are given only where an element's atoms differ by 0.05 e or more.", "A Bader charge is not an oxidation state: in a salt it's usually smaller, and in an alloy it also counts how the atoms share the space.", "Our own script averages the atoms' charges, and gives any maximum of the density on a bond between two like atoms of a non-metal or metalloid to those atoms.", "Electrons between the atoms, as in an electride, count as an atom's unless the density has a maximum there.", "The values leave out spin–orbit coupling.", "The remaining notes are on the crystal's structure and ground state.", "r²SCAN puts grey tin, the reference for Sn, about 0.1 eV per atom too far below white tin, the metal (against the real difference in Mehl et al., arXiv:2010.07168). So a metal's formation energy can be about 0.1 eV too high for each Sn atom, as our fit to measured intermetallics also finds, with a wide scatter. That changes its energy above the hull only where elemental Sn is a competing phase."], "values": {"mean_charges_e": {"Ba": 1.26, "In": -0.01, "Sn": -0.62}, "charges_of_unlike_sites_e": {"In1": 0.1, "In2": -0.12, "In3": 0.0, "Sn1": -0.65, "Sn2": -0.59}, "mean_basin_volumes_Å3": {"Ba": 30.3, "In": 28.4, "Sn": 35.7}}, "structure": {"cell": {"a": 17.219, "b": 5.348, "c": 9.508, "beta": 121.42}, "sites": [["Ba", "4i", 0.1537, 0, 0.2214], ["In", "4i", 0.0417, 0, 0.7279], ["In", "4i", 0.2734, 0, 0.9768], ["In", "4i", 0.415, 0, 0.5054], ["Sn", "4i", 0.1698, 0, 0.6095], ["Sn", "4i", 0.472, 0, 0.1213]], "relaxed_in": "r²SCAN", "starting_structure": "a calculated one from the Alexandria database"}, "ground_state": {"method": "r²SCAN", "program": "our DFT code", "energy_above_hull_meV_per_atom": 32, "magnetic_order": "none"}, "run_times": {"this_property": ["Our DFT code, r²SCAN single point with Bader charges (12 atoms, 240 k-points): 20 s on 16 vCPUs (AMD EPYC)."]}}